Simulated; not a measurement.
{"property": "capture of carriers at a defect's level", "host": "cubic BN", "formula": "BN", "space_group": "F-43m", "defect": "C on a site of B", "symbol": "C_B", "level": "(+1/0)", "series": ["Capture at the levels of C_B in cubic BN", "Capture at the (+1/0) level of C_B in cubic BN, alone and with a neighbouring defect", "Capture at the (+1/0) level of defects on a site of B in cubic BN", "Capture at the (+1/0) level of C on a cation's site, in several hosts"], "method": "Every value is calculated by DFT, and not measured, in our plane-wave PAW DFT code. Each is under its method's name: the screened hybrid HSE06; DD-r²SCAN, which is r²SCAN with a share of 1/ε∞ = 0.224 of unscreened exact exchange; the middle-range hybrid HISS; or plain r²SCAN, whose gap is too narrow. The cell has 216 sites, on r²SCAN's lattice, with one mean-value k-point and smooth cutoffs centred on 480 eV (HSE06 and HISS) and 510 eV (DD-r²SCAN and r²SCAN). Each charge's start came from a search of many sites, shapes and spins in r²SCAN and HSE06, on an earlier build. HSE06 relaxed those starts. To find two states that a downhill path joins, one charge's structure is then given the other charge and relaxed. Each method relaxed both states at those spins, and followed each along the line through the minima, with closed shells kept unpolarised. Lower electronic states were searched for at both minima's structures, and not at the other points. The points take a looser SCF tolerance than the default, which moved a test's energy by under 0.2 meV. Where the carrier leaves its orbital on the defect, the difference of the two curves is extended as a straight line. Levels have Kumagai and Oba's correction (Phys. Rev. B 89, 195205), and count from that method's own band edges. The ions beyond the cell are added, as a second vibration that a point charge displaces, to the relaxation energies, Huang–Rhys factors, light, barriers and cross-sections. Cross-sections follow Alkauskas, Yan and Van de Walle (Phys. Rev. B 90, 075202), on each method's anharmonic curves. All take HSE06's electron–phonon coupling with the bands within 26 meV of the edge, uncorrected for the cell's charge, and a point charge's Sommerfeld factor at HSE06's harmonic mean mass. That analysis is by our own code. There is no spin–orbit coupling, dispersion term, vibrational entropy or narrowing of the gap by vibrations.", "lab_check": {"result": "This kind missed most of the marks that were set before it was compared with measurements. Only its levels passed. The figures are HSE06's, mostly for Si, Ge and GaN, and no gate oxide or silicon nitride was checked.", "levels": "Passed in HSE06 and DD-r²SCAN, and missed in the other two. 55 of 57 were found, and missed by 0.13 eV on average (10% of the gap), and by up to 0.67. DD-r²SCAN's missed by 0.13, HISS's by 0.18 and r²SCAN's by 0.28. Differences within a host missed by 0.14 eV, which is 90% of their mean size, though those over 0.2 eV had the right sign in 93% of pairs. The only three in oxides (Ga₂O₃ and ZnO) were all about 0.4 eV too shallow (34 to 71% of their depth). HSE06's gaps of GaN and AlN are 8% too narrow, and the other hybrids' 5 to 16% too wide. Oxides' gaps may be further off.", "relaxation_energies": "Missed. 20 were too large by 0.17 eV on average (53% of the measured mean), as an offset and not a factor, and the other hybrids' were larger still. In GaN about 0.07 eV of that comes from how the measured ones are defined. Changes within a host were good to 28%, and those over 0.1 eV had the right sign in 96% of pairs. Ten phonon energies were 37% too low, largely as they leave out the ions beyond the cell.", "light": "Missed. All 16 energies were too low, by 0.45 eV on average (17%; DD-r²SCAN's missed by 12% and HISS's by 11%) and by up to 1.3 in ZnO, though changes over 0.2 eV within a host all had the right sign. Ten widths in GaN were within 11% on average, but their order was unreliable.", "cross_sections": "Missed badly. 30 of 44 got a value. The 16 that release under three times their relaxation energy were off by a median factor of 10, and by up to 10⁵. The other 14 were off by a median factor of about 6,000, and by up to 10¹⁰ or more, nearly all too low, as were all 7 at attractive centres.", "barriers": "Missed. The cross-sections' own had a value for only 11, which missed by 0.02 eV on average, or as much as their size. Of the 16 classical barriers on the curves, 8 were under 0.1 eV, and the rest were 0.12 to 2.3 eV. So a high barrier or a small cross-section here doesn't show that the real capture is slow."}, "known_error": "A random sample, of 69 levels of 25 defects, was repeated in HSE06 in a cell about twice as large, at one k-point. In gaps over 2 eV the levels moved by 0.3% of the gap on average, the relaxation energies by 1.5% of their mean and the barriers by 5% of theirs. In narrower gaps those were 1.3%, 7% and 27%, the last mostly in a few cases. Cross-sections typically moved under twofold, but at worst by over 10⁵ (in Ge). By the later, fuller set of those repeats, about one in nine distances between the minima, and one in seven Huang–Rhys factors, moved by 10% or more. Searching 26 crossings in all coordinates changed their barriers by about 20% of their mean, and lowered 5 by over 0.1 eV. In a small cell, VASP's HSE06 repeated 172 sums of the two relaxation energies to 0.3% of their mean in the wider gaps, and to 0.5% in the narrower. In one more it ended in another electronic state, and was 55% higher. A barrier that rests on an extended curve is rough. Searching 61 defects again, with three times the random moves, found a lower state at 7 of their 183 stable charges (4%).", "definitions": "Q is the mass-weighted distance along the straight line from the higher charge's minimum (x = 0) to the lower's (x = 1). A charge's relaxation energy is its energy at the other's structure above its own minimum. Its phonon energy is from the cell's curvature along Q about that minimum, and its Huang–Rhys factor counts the phonons in its relaxation. A barrier on the curves is the least classical energy at which the two states meet, with the carrier at its band's edge. Tunnelling or a crossing off the line can make a real activation energy far lower, and a repulsive centre's field adds to it. Marcus's is (released − λ)²/4λ, for the mean relaxation energy λ, where the two are within twofold. A capture is inverted if it releases more than the final charge's relaxation energy. Light's energies are vertical ones, between the level and that band's edge. They're given where they lie in the gap and both charges keep the carrier on the defect, and don't show that it glows. A width is at half height, for a Gaussian. It takes one vibration along the line for all those in the cell, and so is narrower than they would give wherever soft and stiff ones both take part. A cross-section is for direct capture by many phonons alone, into one final structure, and is the coefficient over √(3kT/m), with the density-of-states mass. It leaves out capture through excited or hydrogen-like states, other vibrations, Auger capture and light, so a real one can be far larger. The carrier is taken to be in its band, though many oxides trap holes by themselves. A host's atom between the sites, with an empty site beside it, has sometimes just swung aside by about 1 Å, with its bonds whole. A small v is a vacancy.", "notes_with_values_in_HSE06_unless_they_name_another_method": ["Some of these results are doubtful; see the notes after them."], "band_gap_eV": {"HSE06": 5.79, "DD-r²SCAN": 6.68, "HISS": 6.65, "r²SCAN": 5.0}, "level_above_valence_band_eV": {"HSE06": 5.27, "DD-r²SCAN": 5.58, "HISS": 5.77, "r²SCAN": 4.53}, "distance_between_the_minima_u½Å": {"HSE06": 1.64, "DD-r²SCAN": 1.68, "HISS": 1.71, "r²SCAN": 1.62}, "longest_move_of_an_atom_Å": {"HSE06": 0.31, "DD-r²SCAN": 0.31, "HISS": 0.31, "r²SCAN": 0.3}, "part_of_each_relaxation_energy_from_ions_beyond_the_cell_eV": 0.15, "states": [{"charge": 1, "net_spin_μB": 0, "structure_in_HSE06": "One C lies on a 4-fold site of B, with 4 N at 1.50 Å.", "relaxation_energy_eV": {"HSE06": 2.08, "DD-r²SCAN": 2.15, "HISS": 2.32, "r²SCAN": 1.92}, "phonon_energy_meV": {"HSE06": 108, "DD-r²SCAN": 108, "HISS": 111, "r²SCAN": 104}, "Huang_Rhys_factor": {"HSE06": 19.0, "DD-r²SCAN": 20.0, "HISS": 20.0, "r²SCAN": 18.0}}, {"charge": 0, "net_spin_μB": 1, "structure_in_HSE06": "One C lies 0.31 Å from a 4-fold site of B, with 3 N at 1.46 Å.", "relaxation_is_a_rough_one_from_an_extended_curve_in": "HSE06, DD-r²SCAN, HISS and r²SCAN", "relaxation_energy_eV": {"HSE06": 1.92, "DD-r²SCAN": 2.37, "HISS": 2.57, "r²SCAN": 1.77}, "phonon_energy_meV": {"HSE06": 81, "DD-r²SCAN": 83, "HISS": 83, "r²SCAN": 80}, "Huang_Rhys_factor": {"HSE06": 23.0, "DD-r²SCAN": 28.0, "HISS": 30.0, "r²SCAN": 21.0}}], "electron_capture": {"reaction": "C_B(+1) + e⁻ → C_B(0)", "centre": "attractive", "energy_released_eV": {"HSE06": 0.51, "DD-r²SCAN": 1.1, "HISS": 0.88, "r²SCAN": 0.46}, "barrier_rests_on_an_extended_curve_in": "HSE06, DD-r²SCAN, HISS and r²SCAN", "Marcus's_barrier_eV": {"HSE06": 0.28, "DD-r²SCAN": 0.15, "HISS": 0.25, "r²SCAN": 0.26}, "absorbed_light_that_frees_the_carrier_eV": {"HSE06": 2.59, "DD-r²SCAN": 3.25, "HISS": 3.2, "r²SCAN": 2.38}, "doubts_on_the_cross_section": "An attractive centre often captures much faster through its hydrogen-like states.", "direct_multiphonon_cross_section_at_300_K_cm²": {"HSE06": 4.5e-17, "DD-r²SCAN": 3.6e-15, "HISS": 7.4e-17, "r²SCAN": 7.6e-17}, "its_range_among_the_hybrids_in_decades": 1.9, "in_HSE06": {"coupling_eV_per_u½Å": 0.2, "coupling_taken_at": "C_B(0)", "Sommerfeld_factor_at_300_K": 14.0, "coefficient_at_300_K_cm³_per_s": 8.2e-10, "cross_section_cm²": {"150 K": 2.7e-17, "450 K": 1.9e-16}, "its_activation_energy_near_300_K_eV": 0.07}}, "hole_capture": {"reaction": "C_B(0) + h⁺ → C_B(+1)", "centre": "neutral", "energy_released_eV": {"HSE06": 5.27, "DD-r²SCAN": 5.58, "HISS": 5.77, "r²SCAN": 4.53}, "barrier_on_the_curves_eV": {"HSE06": "over 2.5", "DD-r²SCAN": "over 2.5", "HISS": "over 2.5"}, "Marcus's_barrier_eV": {"HSE06": 1.34, "DD-r²SCAN": 1.22, "HISS": 1.13, "r²SCAN": 0.98}, "emitted_light_eV": {"HSE06": 3.2, "DD-r²SCAN": 3.43, "HISS": 3.45, "r²SCAN": 2.61}, "its_width_at_0_K_eV": {"HSE06": 0.79, "DD-r²SCAN": 0.79, "HISS": 0.82, "r²SCAN": 0.76}, "direct_multiphonon_cross_section_at_300_K_cm²": {"HSE06": "under 1e-24", "DD-r²SCAN": "under 1e-24", "HISS": "under 1e-24", "r²SCAN": "under 1e-24"}, "in_HSE06": {"coupling_eV_per_u½Å": 0.052, "coupling_taken_at": "C_B(0)", "Sommerfeld_factor_at_300_K": 1.0}}, "agreement_between_methods": {"the_level_lies": {"in the gap's upper half": "HSE06, DD-r²SCAN, HISS and r²SCAN"}, "the_lower_barrier_on_the_curves_is": {"the electron's": "HSE06, DD-r²SCAN, HISS and r²SCAN"}, "the_electron's_capture_is": {"not inverted": "HSE06, DD-r²SCAN, HISS and r²SCAN"}, "the_hole's_capture_is": {"inverted": "HSE06, DD-r²SCAN, HISS and r²SCAN"}, "range_of_λ_among_the_hybrids_as_percent_of_its_mean": 20}, "atoms_in_HSE06": {"orbital_that_takes_the_carrier": "By Löwdin's projections at x = 0.5 and one k-point, which can make like atoms differ, it has 36% on C1 (mostly p) and 22% on N1 (mostly p), and 6% on the half of the atoms that is furthest from the defect.", "bonds_and_near_distances_that_change_most_Å_from_+1_to_0": ["N1–C1 1.502 → 2.050", "N1–B2 1.603 → 1.491", "B1–N1 1.603 → 1.491", "B3–N1 1.603 → 1.491", "N3–C1 1.502 → 1.456", "N2–C1 1.502 → 1.456"], "columns": "atom | place at x = 0, in Å from the defect's middle | move to x = 1, in Å | moments at x = 0 and 1, in μB | Bader charges likewise", "nearest_atoms": ["C1 | 0.00 0.00 0.00 | -0.18 -0.18 -0.18 | 0.00 0.45 | 1.13 0.95", "N1 | 0.87 0.87 0.87 | 0.14 0.14 0.14 | 0.00 0.19 | -1.77 -2.10", "N2 | -0.87 0.87 -0.87 | -0.04 -0.03 -0.04 | 0.00 0.04 | -1.77 -1.85", "N3 | 0.87 -0.87 -0.87 | -0.03 -0.04 -0.04 | 0.00 0.04 | -1.77 -1.85", "N4 | -0.87 -0.87 0.87 | -0.04 -0.04 -0.03 | 0.00 0.04 | -1.77 -1.85", "B1 | -0.02 1.81 1.81 | 0.07 0.00 0.00 | 0.00 0.01 | 2.24 2.25", "B2 | 1.81 -0.02 1.81 | 0.00 0.07 0.00 | 0.00 0.01 | 2.24 2.25", "B3 | 1.81 1.81 -0.02 | 0.00 0.00 0.07 | 0.00 0.01 | 2.24 2.25"]}, "curves_in_HSE06": {"columns": "x | Q in u½Å | the cell's energy in eV above its own minimum, of C_B(+1) | of C_B(0). Brackets mark a point that the curve leaves out, as one charge's electrons are changing their state there or before it, and a dash one that wasn't obtained.", "points": ["-0.63 | -1.02 | 2.669 | (3.279)", "-0.50 | -0.81 | 1.455 | (2.073)", "-0.36 | -0.58 | 0.640 | (1.265)", "-0.23 | -0.37 | 0.230 | (0.861)", "0.00 | 0.00 | 0.000 | (0.641)", "0.25 | 0.41 | 0.186 | (0.711)", "0.50 | 0.82 | 0.628 | 0.507", "0.75 | 1.23 | 1.223 | 0.135", "1.00 | 1.64 | 1.928 | 0.000", "1.25 | 2.05 | 2.745 | 0.129", "1.55 | 2.54 | 3.846 | 0.578", "1.88 | 3.08 | 5.235 | 1.383", "2.23 | 3.65 | 6.977 | 2.595"]}, "host_crystal": {"primitive_cell_Å": ["1.8049 -1.8049 0.0000", "-1.8049 0.0000 -1.8049", "1.8049 1.8049 0.0000"], "supercell_matrix": [[-3, 0, 3], [-3, 0, -3], [-3, -6, -3]], "nearest_image_Å": 10.8, "means_over_directions_in_r²SCAN": {"optical_permittivity": 4.46, "static_permittivity": 6.93, "mean_longitudinal_optical_phonon_meV": 161}, "masses_of_one_band_and_valley_in_HSE06": {"electron": {"density_of_states": 0.41, "harmonic_mean": 0.37}, "hole": {"density_of_states": 1.0, "harmonic_mean": 0.49}}}, "notes_on_the_results": {"notes_with_values_in_HSE06_unless_they_name_another_method": ["C_B(0) is never the lowest charge (a negative U), by at least 0.13 eV: +1 and -1 are equal at 5.15 eV from the valence band's edge.", "In DD-r²SCAN and HISS the bound on the hole's barrier holds only on this straight line. Two parabolas with the mean relaxation energy would cross at under half that height, so a bent path may be far lower."]}, "run_times": ["HSE06 relaxation and search for lower electronic states in our DFT code, 3 runs (216 atoms): 15 to 17 s each on one H100.", "HSE06 in our DFT code: both charges' relaxations, the points of both curves, and the searches for lower electronic states (216 atoms): 117 s on one H100.", "HSE06 relaxation of the perfect supercell, and band edges in the primitive cell, in our DFT code (216 atoms): 10 s on one H100.", "HSE06 electron–phonon couplings with the band edges in our DFT code (216 atoms): 53 s on one H100.", "DD-r²SCAN in our DFT code: both charges' relaxations, the points of both curves, and the searches for lower electronic states (216 atoms): 160 s on one H100.", "DD-r²SCAN relaxation of the perfect supercell, and band edges in the primitive cell, in our DFT code (216 atoms): 12 s on one H100.", "HISS in our DFT code: both charges' relaxations, the points of both curves, and the searches for lower electronic states (216 atoms): 163 s on one H100.", "HISS relaxation of the perfect supercell, and band edges in the primitive cell, in our DFT code (216 atoms): 22 s on one H100.", "r²SCAN in our DFT code: both charges' relaxations, the points of both curves, and the searches for lower electronic states (216 atoms): 386 s on 32 vCPUs (Intel Xeon 6975P-C).", "r²SCAN relaxation of the perfect supercell, and band edges in the primitive cell, in our DFT code (216 atoms): 12 s on 32 vCPUs (AMD EPYC 9755)."]}